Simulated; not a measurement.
{"formula": "CdZnSe2", "space_group": "P3m1", "property": "lattice thermal conductivity", "of": {"temperature_K": 300}, "method": {"name": "the phonons' Boltzmann equation with three-phonon, four-phonon and isotope scattering, and wave-like tunnelling between branches, on forces from r²SCAN+rVV10", "program": "The DFT code, phono3py 4.13 and FourPhonon 1.3, with our own scripts for the force constants", "known_error": "In our test of r²SCAN near 300 K on 44 crystals that are bonded in three dimensions, it lay typically 13% above single crystals' measured values and 50% above polycrystals', and one in ten was off by a factor of 2."}, "notes": ["Cd and Zn are ordered here on sites with like surroundings, over which a real sample may mix them at random. The conductivity is the ordered model's. Scattering by disorder is left out, so the disordered alloy's may be several times lower, above all where it mixes unlike masses.", "The conductivity is a mean over directions, for the perfect lattice as it is at 0 K, whether or not that survives to this temperature.", "The force constants were fitted to the forces in 150 randomly displaced supercells, with Born charges found by perturbation theory with r²SCAN.", "The strongest bonds set the cubic forces' share, which says little of a loosely held atom.", "The carriers' medians are weighted by the heat that each mode carries, and that of the free path needn't be the product of the other two. These medians follow whichever modes still carry the heat, so more scattering can raise them.", "Branches are counted from the lowest at each wavevector.", "The phonons' mesh has 3,971 wavevectors, and a listed mode's share of the heat is that of all its equivalent wavevectors together. The modes nearest Γ also stand for the longer waves that the mesh misses, so their shares, and those of the lowest frequencies, depend on the mesh. The four-phonon rates are sampled at random, so the lifetime and share of a mode that is scattered mostly that way can be far off.", "Tunnelling between branches is in the conductivity, and is left out of the shares of the heat and of the medians.", "The grains' walls are taken to scatter every phonon. The values by axis within one grain have the bulk crystal's tunnelling.", "An element's sites are numbered in the order in which the structure lists them.", "Wavevectors q are in the reciprocal axes of the conventional cell.", "The remaining notes are on the crystal's structure and ground state.", "The gap in r²SCAN+rVV10 is typically 20 to 30% too narrow, by our tests."], "values": {"conductivity_W_per_m_K": 5.3, "conductivity_by_axis_W_per_m_K": {"a": 5.4, "b": 5.4, "c": 5.1}, "isotopically_pure_conductivity_W_per_m_K": 5.4, "conductivity_in_100_nm_grains_W_per_m_K": 3.1, "conductivity_by_axis_within_one_100_nm_grain_W_per_m_K": {"a": 3.4, "b": 3.4, "c": 2.5}, "frequency_below_which_heat_is_carried_in_100_nm_grains_cm-1": {"50%": 49, "90%": 104}, "percent_of_heat_by_the_lowest_three_branches_in_100_nm_grains": 58, "lattice_thermal_diffusivity_mm2_per_s": 3.4, "isochoric_heat_capacity_MJ_per_m3_K": 1.57, "heat_carriers": {"median_free_path_nm": 54, "median_speed_km_per_s": 1.7, "median_lifetime_ps": 32, "percent_of_heat_capacity_that_carries_half_the_heat": 1.4}, "frequency_below_which_heat_is_carried_cm-1": {"50%": 36, "90%": 84}, "percent_of_heat_by_frequency_cm-1": {"0 to 20": 24, "20 to 40": 33, "40 to 60": 19, "60 to 80": 12, "80 to 100": 5, "100 to 120": 3, "over 120": 4}, "percent_of_heat_by_branch": {"1": 20, "2": 31, "3": 20, "4": 10, "5": 16, "6": 2, "7 to 12": 1}, "modes_that_carry_the_most_heat": [{"branch": 3, "at": "q = (1/19, 0, 0)", "equivalent_wavevectors": 6, "frequency_cm-1": 18, "speed_km_per_s": 3.7, "lifetime_ps": 120, "percent_of_heat": 3.7}, {"branch": 2, "at": "q = (1/19, 0, 0)", "equivalent_wavevectors": 6, "frequency_cm-1": 9, "speed_km_per_s": 1.8, "lifetime_ps": 470, "percent_of_heat": 3.5}, {"branch": 2, "at": "q = (1/19, 0, 1/11)", "equivalent_wavevectors": 6, "frequency_cm-1": 14, "speed_km_per_s": 2.3, "lifetime_ps": 320, "percent_of_heat": 3.1}, {"branch": 3, "at": "q = (1/19, 0, 1/11)", "equivalent_wavevectors": 6, "frequency_cm-1": 26, "speed_km_per_s": 3.8, "lifetime_ps": 93, "percent_of_heat": 2.6}, {"branch": 3, "at": "q = (0, 1/19, 1/11)", "equivalent_wavevectors": 6, "frequency_cm-1": 25, "speed_km_per_s": 3.8, "lifetime_ps": 78, "percent_of_heat": 2.1}, {"branch": 3, "at": "q = (0, 0, 1/11)", "equivalent_wavevectors": 2, "frequency_cm-1": 20, "speed_km_per_s": 4.5, "lifetime_ps": 99, "percent_of_heat": 1.5}, {"branch": 1, "at": "q = (1/19, 0, 0)", "equivalent_wavevectors": 6, "frequency_cm-1": 9, "speed_km_per_s": 1.7, "lifetime_ps": 210, "percent_of_heat": 1.4}, {"branch": 2, "at": "q = (0, 1/19, 1/11)", "equivalent_wavevectors": 6, "frequency_cm-1": 13, "speed_km_per_s": 2.1, "lifetime_ps": 150, "percent_of_heat": 1.3}], "heat_capacity_weighted_anharmonic_linewidth_percent_of_frequency": 2.1, "cubic_forces_at_classical_thermal_displacements_percent_of_harmonic": 23, "four_phonon_percent_of_heat_carrying_phonons_scattering": 22, "tunnelling_percent_of_conductivity": 1}, "structure": {"cell": {"a": 4.13, "c": 6.857}, "sites": [["Cd", "1a", 0, 0, 0], ["Zn", "1b", "1/3", "2/3", 0.492], ["Se", "1a", 0, 0, 0.3836], ["Se", "1b", "1/3", "2/3", 0.8476]], "relaxed_in": "r²SCAN+rVV10", "starting_structure": "a calculated one from the Open Quantum Materials Database"}, "ground_state": {"method": "r²SCAN+rVV10", "program": "dft", "energy_above_hull_meV_per_atom": 29, "magnetic_order": "none"}, "notes_on_the_results": {"notes": ["The conductivity would be 33% higher without four-phonon scattering, and 3% lower in the relaxation-time approximation.", "Our own correction for the longest sound waves, which phono3py's mesh samples poorly, gives 10% of the conductivity.", "By the fitted force constants, the lowest optical mode at Γ is 40 cm⁻¹, moving the atoms mostly perpendicular to c, with 42% of its kinetic energy on Se (28% on Se1 and 14% on Se2), 29% on Cd and 29% on Zn; and the lowest mode of the waves that double the cell, at A, is 29 cm⁻¹, moving the atoms mostly perpendicular to c, with 47% of its kinetic energy on Cd, 41% on Se (29% on Se2 and 12% on Se1) and 12% on Zn. Under 40 cm⁻¹ the fit can be off by tens of cm⁻¹, and can hide a weak instability.", "A separate calculation of its harmonic spectrum, by frozen waves, found no imaginary mode at its own wavevectors.", "The remaining notes are on the crystal's structure and ground state.", "Another structure of this formula, one built by analogy in space group I-42d, lies 25 meV per atom below the crystal."]}, "run_times": {"this_property": ["Drawing of randomly displaced supercells: 2 s on 4 vCPUs (AMD EPYC).", "r²SCAN+rVV10 single point, 56 runs: from 9 s (32 atoms, 2×2×2 k-mesh) to 43 s (32 atoms, 36 k-points) on 16 vCPUs, summing to 14 min.", "r²SCAN+rVV10 single point, 98 runs: from 9 s (16 atoms, 2×2×2 k-mesh) to 34 s (24 atoms, 12 k-points) on 4 vCPUs (AMD EPYC), summing to 35 min.", "r²SCAN DFPT permittivity and Born charges with their ground state (4 atoms, 288 k-points, 1,125-point k-mesh for the density and further k-points of its own for the field's response): 1.7 min on 4 vCPUs (AMD EPYC).", "phono3py and FourPhonon, phonon Boltzmann transport with three-phonon scattering and randomly sampled four-phonon processes, after a fit of force constants to given forces (4 atoms, 3,971 three-phonon q-points): 4.1 min on 16 vCPUs (Intel Xeon).", "Together these used 7.3 vCPU-hours."]}}